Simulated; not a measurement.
{"formula": "Y3In4Ge", "space_group": "I4/mcm", "property": "electric field gradients and quadrupole couplings", "method": {"name": "r²SCAN", "program": "dft", "known_error": "In our tests on 74 crystals, 83 quadrupole couplings of various elements lay typically 10% from the measured ones, and within 25% four times in five, though small ones can be far off."}, "notes": ["The gradients are for atoms at rest. Vzz is the tensor's principal value of largest size. A coupling is the size of eQVzz/h, for the isotope's tabulated quadrupole moment Q (Stone, IAEA, INDC(NDS)-0833, 2021). A site's number counts its element's sites in the structure's order.", "Spin–orbit coupling is left out, which can move the gradients at and beside In. In our tests it moved some heavy elements' by next to nothing, and Bi's in Bi₂Se₃ by over half."], "caution": "Some of these results are doubtful; see the notes after them.", "values": {"sites": {"Y1": {"Vzz_1e21_V_per_m2": -4.37, "asymmetry": 0.0}, "Y2": {"Vzz_1e21_V_per_m2": 1.79, "asymmetry": 0.4}, "In": {"Vzz_1e21_V_per_m2": 4.77, "asymmetry": 0.84, "Vzz_axis": "at right angles to c", "isotope": "115In", "quadrupole_coupling_size_MHz": 89.1, "highest_NQR_line_MHz": 14.0}, "Ge": {"Vzz_1e21_V_per_m2": -2.13, "asymmetry": 0.0, "isotope": "73Ge", "quadrupole_coupling_size_MHz": 10.1, "highest_NQR_line_MHz": 1.68}}}, "structure": {"cell": {"a": 8.309, "c": 11.534}, "sites": [["Y", "4a", 0, 0, 0.25], ["Y", "8h", 0.1628, 0.6628, 0], ["In", "16l", 0.144, 0.644, 0.3219], ["Ge", "4c", 0, 0, 0]], "relaxed_in": "r²SCAN", "starting_structure": "a guess, made by putting other elements into another crystal's structure, and relaxing or resizing it with learned potentials"}, "ground_state": {"method": "r²SCAN", "program": "dft", "energy_above_hull_meV_per_atom": 42, "magnetic_order": "none"}, "notes_on_the_results": {"notes": ["By Löwdin's projections, In's p orbital along the axis of Vzz holds 0.67 electrons, and the two across it 0.77 each on average. These counts move charge from anions to cations, so they compare only between sites with like neighbours, and to about 0.03 electron. In our tests an imbalance of under 0.2 electron followed the gradient poorly.", "At Y1, Y2 and Ge, a coarser mesh of k-points may change the gradient by up to a quarter, or by 0.04 × 10²¹ V/m² where it is small.", "Where the asymmetry is near 1, Vzz's sign and axis say little."]}, "run_times": {"this_property": ["r²SCAN single point with electric field gradients (16 atoms, 8×8×8 k-mesh): 19 s on 16 vCPUs (AMD EPYC).", "r²SCAN single point with electric field gradients (16 atoms, 6×6×6 k-mesh): 19 s on 4 vCPUs (AMD EPYC).", "r²SCAN single point (16 atoms, 6×6×6 k-mesh): 39 s on 4 vCPUs (AMD EPYC).", "Together these used 8.9 vCPU-minutes."]}}